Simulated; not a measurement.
{"formula": "Rb2LiTiCl6", "space_group": "C2/m", "property": "magnetic ground state among collinear orders", "method": {"name": "r²SCAN+U+rVV10 (U = 1.4 eV on Ti)", "program": "dft", "known_error": "On oxides and halides with a U in our tests, it told rightly whether a magnet has a net moment or is an antiferromagnet in 158 of 184, missed measured ordered moments by 0.3 μB on average, and gave an order to 10 of 11 that really have none. Its competing phases and elements may have used any of our builds. Put on one zero, their energies agreed within 0.13 meV per atom in nine of ten, but about one magnetic run in fifty ended in another state."}, "notes": ["The moments are spins alone, and a site's is that within a sphere whose radius is about 0.4 of its atom's shortest bond.", "In our tests on five chlorides and bromides, the gap in r²SCAN with a U was up to 1.5 eV too narrow.", "A U can give moments to a compound with one d electron that really has none, as it does the metal SrVO₃, and VO₂, whose ions really pair.", "With a U, an order of the d orbitals can distort a crystal far more than it really does."], "caution": "Some of these results are doubtful; see the notes after them.", "values": {"magnetic_order": "antiferromagnetic", "kind_of_order_is_decided_in_this_method": false, "net_moment_μB_per_formula_unit": 0.0, "site_moments_μB": {"Ti": [0.82, -0.82]}, "list_of_orders": [{"order": "the ground state's order (spins opposed in all of the Ti–Ti pairs at 5.95 Å, none at 6.96 Å and all at 6.98 Å)", "energy_meV_per_magnetic_atom": -0.4}, {"order": "spins opposed in all of the Ti–Ti pairs at 5.95 Å, all at 6.96 Å and half at 6.98 Å", "energy_meV_per_magnetic_atom": -0.3}, {"order": "spins opposed in none of the Ti–Ti pairs at 5.95 Å, none at 6.96 Å and all at 6.98 Å", "energy_meV_per_magnetic_atom": -0.2}, {"order": "spins opposed in none of the Ti–Ti pairs at 5.95 Å, all at 6.96 Å and half at 6.98 Å", "energy_meV_per_magnetic_atom": -0.2}, {"order": "parallel spins", "energy_meV_per_magnetic_atom": 0}]}, "structure": {"cell": {"a": 12.109, "b": 6.962, "c": 5.945, "beta": 90.57}, "sites": [["Rb", "4i", 0.3318, 0, 0.7489], ["Li", "2a", 0, 0, 0], ["Ti", "2c", 0, 0, 0.5], ["Cl", "4i", 0.1629, 0, 0.2601], ["Cl", "8j", 0.0809, 0.2453, 0.7387]], "relaxed_in": "r²SCAN+U+rVV10 (U = 1.4 eV on Ti)", "starting_structure": "a calculated one, made by putting other elements into a structure from the Materials Project or the Crystallography Open Database and relaxing it with the learned potential PET-OMat"}, "ground_state": {"method": "r²SCAN+U+rVV10", "program": "dft", "energy_above_hull_meV_per_atom": 0}, "notes_on_the_results": {"notes": ["By their coarse meshes of k-points, the list's energies can be several meV off.", "The lowest orders that were compared lie within 1 meV per magnetic atom of each other, so in this method the crystal would order only below about 10 K, if at all, unless other pairs of spins couple more strongly.", "The crystal's relaxation began in space group P-3m1 with 10 atoms in the primitive cell, and didn't keep that symmetry.", "The magnetic order is undecided, since the lowest states are too close to rank with confidence. One of them has a net moment of 1.0 μB per formula unit, and the values are for another. Spins are opposed in all of the Ti–Ti pairs at 5.95 Å and in none at 6.96 Å.", "This is the lowest state found from seven collinear starts. The list's distances and energies, per Ti, are from rougher runs with fewer k-points, on the structure relaxed from parallel spins. With the full k-points, and relaxed only where that promised a gain, this state lies 0.4 meV per Ti below parallel spins. Relaxing this order promised next to no gain, so its structure is the one to which the parallel start relaxed. The gap depends on the order: in r²SCAN+U+rVV10 and on the same k-points, another state, with a net moment of 1.0 μB per formula unit, has a gap that is 0.21 eV narrower. The list leaves out further states, from −0.1 up.", "The electrons with a U may settle in several states, and this is the lowest that a search found in this cell. The orbitals with a U have less symmetry than the starting structure, and the atoms were free to follow."]}}